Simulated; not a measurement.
{"formula": "BaPd2SnBi", "space_group": "P2_1/m", "property": "relaxed structure and formation energy", "method": {"name": "r²SCAN+rVV10", "program": "our DFT code"}, "notes": ["A learned potential took the relaxation's first steps, and DFT finished it. No distortion of lower symmetry was looked for, except any that an order of spins or orbitals brings, so the crystal may be unstable against one.", "The values with spin–orbit coupling rest on a further run, with no atom moved. All the others leave it out. In our tests on six compounds, our DFT code and VASP differed by 0.01 eV per atom on average in the coupling's effect on the formation energy.", "The hull is built from a list of measured and predicted phases of these elements, in the same method. Most of those were relaxed by a learned potential and then loosely by DFT, which in a few left the potential's cell as it was.", "In our tests the cohesive energies of 22 transition metals missed by 0.4 eV per atom on average, and a compound carries its elements' errors in proportion.", "Without spin–orbit coupling, which lowers free atoms of Tl, Pb, Bi and Po, the cohesive energy is too high.", "The states at the Fermi level are averaged over about 0.1 eV.", "A label such as Pd1 counts that element's sites, in the structure's order.", "Our list of phases has no other structure of this formula, so none was compared."], "structure": {"cell": {"a": 4.945, "b": 4.829, "c": 10.521, "beta": 92.65}, "sites": [["Ba", "2e", 0.2349, 0.25, 0.2438], ["Pd", "2e", 0.2651, 0.25, 0.6399], ["Pd", "2e", 0.8138, 0.25, 0.0019], ["Sn", "2e", 0.2989, 0.25, 0.8972], ["Bi", "2e", 0.7525, 0.25, 0.5005]], "relaxed_in": "r²SCAN+rVV10", "before_relaxation": {"source": "a calculated one from the Open Quantum Materials Database", "space_group": "P2_1/m", "cell": {"a": 5.007, "b": 4.877, "c": 10.639, "beta": 92.44}, "sites": [["Ba", "2e", 0.2387, 0.25, 0.2429], ["Pd", "2e", 0.2637, 0.25, 0.6406], ["Pd", "2e", 0.8124, 0.25, 0.0016], ["Sn", "2e", 0.2981, 0.25, 0.8971], ["Bi", "2e", 0.7524, 0.25, 0.5017]]}}, "values": {"formation_energy_eV_per_atom": -0.744, "energy_above_hull_meV_per_atom": 33, "cohesive_energy_eV_per_atom": 4.17, "band_gap_eV": 0.0, "states_at_fermi_level_per_eV_per_atom": 0.41, "unenhanced_sommerfeld_coefficient_mJ_per_K2_per_mol_of_atoms": 0.96, "density_g_per_cm3": 8.97, "volume_Å3_per_atom": 25.1, "magnetic_order": "none", "formation_energy_with_spin_orbit_eV_per_atom": -0.733, "band_gap_with_spin_orbit_eV": 0.0, "states_at_fermi_level_with_spin_orbit_per_eV_per_atom": 0.39, "dimensions_of_bonding": 3, "is_polar": false, "nearest_neighbours_Å": {"Pd–Sn": 2.69, "Pd–Bi": 2.83, "Ba–Pd": 3.21}, "neighbours": {"Ba": "8 Pd at 3.21 to 3.92 Å, 4 Bi (2 at 3.61, 1 at 3.63 and 1 at 3.69 Å) and 5 Sn (1 at 3.67, 2 at 3.70 and 2 at 3.83 Å)", "Pd1": "1 Sn at 2.70 Å, 4 Bi (2 at 2.83, 1 at 2.87 and 1 at 2.88 Å) and 4 Ba (2 at 3.63 and 2 at 3.70 Å)", "Pd2": "4 Sn (1 at 2.69, 2 at 2.71 and 1 at 2.73 Å), 2 Pd at 3.04 Å and 4 Ba (1 at 3.21, 2 at 3.54 and 1 at 3.92 Å)", "Sn": "5 Pd at 2.69 to 2.73 Å, 5 Ba (1 at 3.67, 2 at 3.70 and 2 at 3.83 Å) and 2 Sn at 3.75 Å", "Bi": "4 Pd (2 at 2.83, 1 at 2.87 and 1 at 2.88 Å), 4 Bi (2 at 3.44 and 2 at 3.47 Å) and 4 Ba (2 at 3.61, 1 at 3.63 and 1 at 3.69 Å) [distorted cuboctahedron]"}, "lowest_mixture_of_other_formulas": [{"formula": "Pd2Sn", "space_group": "Pnma", "share_of_atoms": 0.6, "formation_energy_eV_per_atom": -0.557, "structure_is_from": "the Materials Project"}, {"formula": "Ba11Bi10", "space_group": "Immm", "share_of_atoms": 0.323, "formation_energy_eV_per_atom": -1.142, "structure_is_by_analogy": true}, {"formula": "Ba2Bi3", "space_group": "Immm", "share_of_atoms": 0.077, "formation_energy_eV_per_atom": -0.952, "structure_is_from": "the Materials Project"}], "energy_above_that_mixture_meV_per_atom": 33}, "notes_on_the_results": {"notes": ["The formation energy is relative to bcc Ba, fcc Pd (ferromagnetic in r²SCAN+rVV10, unlike the real metal; the moments lower that metal by about 10 meV per Pd atom), grey Sn and rhombohedral Bi.", "No lower state came from starting with parallel spins."], "on_the_method": {"known_error": "On compounds with a large volume per atom in our tests, it missed measured formation enthalpies by 0.06 eV per atom and volumes by 1.7% on average. Its competing phases and elements may have used any of our builds. Put on one zero, their energies agreed within 0.13 meV per atom in nine of ten, but about one magnetic run in fifty ended in another state."}}, "run_times": {"relaxation_and_ground_state": ["The learned potential PET-MAD, first guess at the structure, which DFT may not use (10 atoms): 14 s on 4 vCPUs (AMD EPYC).", "Our DFT code, r²SCAN+rVV10 single point, 2 runs (10 atoms): 16 s (128 k-points, light settings) and 17 s (40 k-points, spin-polarised) on 4 vCPUs (AMD EPYC).", "Our DFT code, r²SCAN+rVV10 single point, 3 runs (10 atoms): from 9 s to 12 s (both of those: 128 k-points, spin-polarised, light settings) on 16 vCPUs (AMD EPYC), summing to 32 s.", "Our DFT code, r²SCAN+rVV10 relaxation, 2 runs (10 atoms, 5 steps): 16 s (168 k-points) and 31 s (360 k-points) on 16 vCPUs (AMD EPYC).", "Our DFT code, r²SCAN+rVV10 single point with band energies (10 atoms, 168 k-points, bands at 282 k-points): 15 s on 16 vCPUs (AMD EPYC).", "Our DFT code, r²SCAN+rVV10 single point with density of states (10 atoms, 72 k-points, 576-point k-mesh for the density of states): 13 s on 16 vCPUs (AMD EPYC).", "Our DFT code, r²SCAN+rVV10+SOC single point with density of states (10 atoms, 72 k-points, 576-point k-mesh for the density of states): 31 s on 16 vCPUs (AMD EPYC).", "Together these used 40 vCPU-minutes."]}}